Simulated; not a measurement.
{"formula": "TlW2MoO8", "space_group": "P-3m1", "property": "Bader charges", "method": {"name": "r²SCAN+U (U = 3 eV on W and 2.7 eV on Mo), with Bader's analysis of the density", "program": "our DFT code", "known_error": "In our tests on over 100 crystals, our DFT code's and VASP's mean charges of an element differed by 0.01 e in the median, and by about 0.3 e at most, in perchlorates, where our DFT code's match a calculation with all the electrons."}, "notes": ["Sites are numbered by element in the order of the structure's list, and are given only where an element's atoms differ by 0.05 e or more.", "A Bader charge is not an oxidation state: in a salt it's usually smaller, and in an alloy it also counts how the atoms share the space.", "Our own script averages the atoms' charges, and gives any maximum of the density on a bond between two like atoms of a non-metal or metalloid to those atoms.", "The values leave out spin–orbit coupling.", "The remaining notes are on the crystal's structure and ground state.", "The gap in r²SCAN+U may be too narrow, but a U on Mo or W can also open a gap in a crystal that is really a metal.", "r²SCAN+U can choose the wrong magnetic order, or give one to a crystal that really has none."], "structure": {"cell": {"a": 5.842, "c": 7.393}, "sites": [["Tl", "1a", 0, 0, 0], ["W", "2d", "1/3", "2/3", 0.2536], ["Mo", "1b", 0, 0, 0.5], ["O", "2d", "1/3", "2/3", 0.0179], ["O", "6i", 0.1658, 0.8342, 0.3313]], "relaxed_in": "r²SCAN+U (U = 3 eV on W and 2.7 eV on Mo)", "starting_structure": "a calculated one from the Alexandria database"}, "values": {"mean_charges_e": {"Tl": 0.87, "W": 3.01, "Mo": 2.17, "O": -1.13}, "charges_of_unlike_sites_e": {"O1": -1.04, "O2": -1.16}, "mean_basin_volumes_Å3": {"Tl": 28.6, "W": 11.9, "Mo": 12.4, "O": 18.0}}, "ground_state": {"method": "r²SCAN+U", "program": "our DFT code", "energy_above_hull_meV_per_atom": 26, "magnetic_order": "antiferromagnetic"}, "notes_on_the_results": {"notes": ["The basins leave out 5% of the cell, where the density is under 0.001 electrons per bohr³."]}, "run_times": {"this_property": ["Our DFT code, r²SCAN+U single point with Bader charges (24 atoms, 144 k-points, spin-polarised): 70 s on 16 vCPUs (Intel Xeon)."]}}